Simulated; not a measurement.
{"series": "O between two crystals of CoSi(001)", "what_changes": "its amount", "about": "These values are gathered from the members' own records, and the series may have further members that aren't given here. A pair of members is compared in the methods that have both. The methods disagree on it if two put it in opposite orders, each by more than any stated margin, and it's otherwise too close to tell if one is within that margin. Signs are counted likewise. A percentage is null where the mean size is within the margin. Agreement between methods doesn't show that they're right.", "quantities": [{"quantity": "the specific resistance at 300 K, in fΩ m²", "methods_and_checks": ["Landauer transmission at zero bias between perfect leads, by plane-wave DFT, with every method on one structure. The value is 1/G − (1/G₁ + 1/G₂)/2, where G₁ and G₂ are the ballistic conductances of the two leads alone. A join with foreign atoms is in the lowest form that was found with the conductors' faces free to rearrange, and not as a process would leave it. Leads of one conductor are aligned or twinned, so their clean join has no ordinary grain boundary and little or no resistance, whereas two conductors' has its own. Its values can differ twofold between nearly tied forms, or between repeats. This method missed its lab check. On sharp joins of 27 pairs of elemental metals, the main method differed from the resistances measured in cold, mostly sputtered multilayers by a factor of 1.8 on average, with 16 too high, and several off by over threefold. A magnet counted by a quarter of the sum of its two spins' resistances. Without the 4 pairs that mix most in those samples the mean factor was 1.6. Where two pairs' measurements differ by over 75%, it ordered them rightly 83% of the time. Through a layer of h-BN it was many orders of magnitude under the one measurement, whose transferred sheet may not have been in clean contact. We found no usable measurement for a conducting liner, a residue or a compound's join."], "members": [{"member": "about 3 O atoms per nm²", "note": "It has 2.6 per nm². From the bottom up, the repeat's layers of atoms around the O are 4 Co + 4 Si / 4 Co + 4 Si / 4 Co + 3 Si / 4 Co + 4 Si + 1 O / 4 Si + 3 Co + 1 O / 4 Co + 4 Si / 4 Co + 4 Si / 4 Co + 4 Si, with 0.9, 1.3, 0.9, 1.3, 0.9, 1.3 and 0.9 Å between their mean heights. The plane there that the fewest bonds between the leads' atoms cross has 85% as many as in the lower crystal, counting a bond as fading from 2.36 to 2.64 Å. r²SCAN's resistance is with spin, and with moments of up to 1.9 μB at or near the join. Without spin the same structure has 23.9 fΩ m² (26% less), though that slab has about 15 Å of each crystal, k-points that span 57 Å and Fermi–Dirac occupations at 300 K. PBEsol and LDA kept moments too, so the value without spin needn't be the truer one. In r²SCAN, PBEsol and LDA: a crystal's potential in the slab strays from its bulk's by over 0.15 eV somewhere, so the slab may be too short. In r²SCAN, PBEsol and LDA: a crystal has few channels. In r²SCAN, PBEsol and LDA: the program recommends a higher cutoff, though in four stacks with CoSi one that was 1.6 times as high changed PBEsol's resistance by under 0.3%. In PBEsol and LDA: some or all of the moments that the run started with faded. The largest moment between the leads is 1.9 μB in r²SCAN, 1.4 μB in PBEsol and 1.2 μB in LDA. Other forms, in r²SCAN: 32 (0.02 J/m² higher) and 33.6 (0.02 J/m² higher).", "r²SCAN": 32.3, "PBEsol": 19.8, "LDA": 21.3}, {"member": "about 7.5 O atoms per nm²", "note": "It has 7.8 per nm². From the bottom up, the repeat's layers of atoms around the O are 4 Co + 4 Si / 4 Co + 4 Si / 9 Co + 8 Si + 5 O (over 2.5 Å) / 4 Si + 3 Co + 1 O / 4 Co + 4 Si / 4 Co + 4 Si / 4 Co + 4 Si, with 0.9, 2.3, 2.4, 1.0, 1.3 and 0.9 Å between their mean heights. The plane there that the fewest bonds between the leads' atoms cross has 39% as many as in the lower crystal, counting a bond as fading from 2.36 to 2.64 Å. r²SCAN's resistance is with spin, and with moments of up to 1.3 μB at or near the join. Without spin the same structure has 35.6 fΩ m² (64% less), though that slab has about 15 Å of each crystal, k-points that span 57 Å and Fermi–Dirac occupations at 300 K. PBEsol and LDA kept moments too, so the value without spin needn't be the truer one. In r²SCAN, PBEsol and LDA: a crystal has few channels. In r²SCAN, PBEsol and LDA: the program recommends a higher cutoff, though in four stacks with CoSi one that was 1.6 times as high changed PBEsol's resistance by under 0.3%. In PBEsol and LDA: some or all of the moments that the run started with faded. The largest moment between the leads is 1.3 μB in r²SCAN, 0.8 μB in PBEsol and 0.6 μB in LDA. Other forms, in r²SCAN: 100 (0.03 J/m² higher) and 61.1 (0.04 J/m² higher).", "r²SCAN": 97.8, "PBEsol": 30.9, "LDA": 29.9}, {"member": "about 15 O atoms per nm²", "note": "It has 15.6 per nm². From the bottom up, the repeat's layers of atoms around the O are 4 Co + 4 Si / 10 Co + 6 Si (over 1.0 Å) / 1 Co / 11 O + 8 Si (over 1.9 Å) / 1 Co + 1 O / 9 Co + 7 Si (over 1.2 Å) / 4 Co + 4 Si, with 1.8, 1.6, 1.5, 1.6, 1.7 and 1.8 Å between their mean heights. The plane there that the fewest bonds between the leads' atoms cross has 4% as many as in the lower crystal, counting a bond as fading from 2.36 to 2.64 Å. r²SCAN's resistance is with spin, and with moments of up to 2.1 μB at or near the join. Without spin the same structure has 183 fΩ m² (48% less), though that slab has about 15 Å of each crystal, k-points that span 57 Å and Fermi–Dirac occupations at 300 K. PBEsol and LDA kept moments too, so the value without spin needn't be the truer one. In r²SCAN, PBEsol and LDA: a crystal has few channels. In r²SCAN, PBEsol and LDA: the program recommends a higher cutoff, though in four stacks with CoSi one that was 1.6 times as high changed PBEsol's resistance by under 0.3%. In PBEsol and LDA: a crystal's potential in the slab strays from its bulk's by over 0.15 eV somewhere, so the slab may be too short. In PBEsol and LDA: some or all of the moments that the run started with faded. The largest moment between the leads is 2.1 μB in r²SCAN, 1.8 μB in PBEsol and 1.7 μB in LDA. Other forms, in r²SCAN: 157 (0.05 J/m² higher) and 150 (0.05 J/m² higher).", "r²SCAN": 353.0, "PBEsol": 108.0, "LDA": 100.0}, {"member": "about 28 O atoms per nm²", "note": "It has 28.6 per nm². From the bottom up, the repeat's layers of atoms around the O are 4 Co + 4 Si / 4 Co + 4 Si / 10 Co + 8 Si + 2 O (over 2.2 Å) / 7 O + 1 Si (over 0.9 Å) / 13 O + 8 Si + 1 Co (over 3.1 Å) / 11 Co + 5 Si (over 1.2 Å) / 4 Co + 4 Si, with 0.8, 2.3, 2.3, 2.3, 3.7 and 1.9 Å between their mean heights. One plane there is crossed by no bond of under 2.64 Å between the leads' atoms. r²SCAN's resistance is with spin, and with moments of up to 2.0 μB at or near the join. Without spin the same structure has 2560 fΩ m² (92% less), though that slab has about 15 Å of each crystal, k-points that span 57 Å and Fermi–Dirac occupations at 300 K. PBEsol and LDA kept moments too, so the value without spin needn't be the truer one. In r²SCAN, PBEsol and LDA: a crystal's potential in the slab strays from its bulk's by over 0.15 eV somewhere, so the slab may be too short. In r²SCAN, PBEsol and LDA: a crystal has few channels. In r²SCAN, PBEsol and LDA: under 1% of the channels pass, so this is tunnelling, for which the method gives only trends and orders of magnitude. In r²SCAN, PBEsol and LDA: the program recommends a higher cutoff, though in four stacks with CoSi one that was 1.6 times as high changed PBEsol's resistance by under 0.3%. In PBEsol and LDA: some or all of the moments that the run started with faded. The largest moment between the leads is 2.0 μB in r²SCAN, 1.7 μB in PBEsol and 1.6 μB in LDA. Other forms, in r²SCAN: 1.44e+04 (0.05 J/m² higher) and 1.12e+04 (0.13 J/m² higher).", "r²SCAN": 33000.0, "PBEsol": 2200.0, "LDA": 2190.0}], "agreement": {"margin": 0.02, "all methods": {"on_each_member's_sign": {"agree": 4, "disagree": 0}, "on_each_pair's_order": {"agree": 6, "disagree": 0}}, "PBEsol against r²SCAN": {"on_each_member's_sign": {"agree": 4, "disagree": 0}, "on_each_pair's_order": {"agree": 6, "disagree": 0}, "mean_difference": -7780.0, "mean_absolute_difference_as_percent_of_the_mean_size": 93.0, "mean_absolute_difference_in_changes_between_members_as_percent_of_their_mean_size": 93.3}, "LDA against r²SCAN": {"on_each_member's_sign": {"agree": 4, "disagree": 0}, "on_each_pair's_order": {"agree": 6, "disagree": 0}, "mean_difference": -7790.0, "mean_absolute_difference_as_percent_of_the_mean_size": 93.0, "mean_absolute_difference_in_changes_between_members_as_percent_of_their_mean_size": 93.4}}}, {"quantity": "the least work of separation that was found, with the foreign atoms free to take either face, in J/m²", "methods_and_checks": ["Plane-wave DFT, at 0 K, with the other methods as single points. A join with foreign atoms is in the lowest form that was found with the conductors' faces free to rearrange, and not as a process would leave it. Leads of one conductor are aligned or twinned, so their clean join has no ordinary grain boundary and little or no resistance, whereas two conductors' has its own. Its values can differ twofold between nearly tied forms, or between repeats. The work of separation is the least that was found for a cut at the join, with the foreign atoms free to take any place on either face, so a fast crack may need more. The leads' atoms only relax after each such move, though that can rebuild a face. None comes from or goes to the bulk on parting, so the faces keep any vacancies of the join. Works of adhesion missed our lab check, on 12 similar pairs, nearly all with Cu. Clean cells at 0 K differed from the measurements, most of which were made hot, by 99% of their size on average (10 too high)."], "members": [{"member": "about 3 O atoms per nm²", "note": "It has 2.6 per nm². From the bottom up, the repeat's layers of atoms around the O are 4 Co + 4 Si / 4 Co + 4 Si / 4 Co + 3 Si / 4 Co + 4 Si + 1 O / 4 Si + 3 Co + 1 O / 4 Co + 4 Si / 4 Co + 4 Si / 4 Co + 4 Si, with 0.9, 1.3, 0.9, 1.3, 0.9, 1.3 and 0.9 Å between their mean heights. The plane there that the fewest bonds between the leads' atoms cross has 85% as many as in the lower crystal, counting a bond as fading from 2.36 to 2.64 Å. On parting, 3 Si + 1 Co of the leads moved by over 1 Å (up to 2.7), and the work includes whatever that rebuilding gains.", "r²SCAN": 2.86, "PBEsol": 3.5, "RPBE": 2.43}, {"member": "about 7.5 O atoms per nm²", "note": "It has 7.8 per nm². From the bottom up, the repeat's layers of atoms around the O are 4 Co + 4 Si / 4 Co + 4 Si / 9 Co + 8 Si + 5 O (over 2.5 Å) / 4 Si + 3 Co + 1 O / 4 Co + 4 Si / 4 Co + 4 Si / 4 Co + 4 Si, with 0.9, 2.3, 2.4, 1.0, 1.3 and 0.9 Å between their mean heights. The plane there that the fewest bonds between the leads' atoms cross has 39% as many as in the lower crystal, counting a bond as fading from 2.36 to 2.64 Å. On parting, 1 Si of the leads moved by over 1 Å (up to 1.3), and the work includes whatever that rebuilding gains.", "r²SCAN": 2.08, "PBEsol": 2.52, "RPBE": 1.58}, {"member": "about 15 O atoms per nm²", "note": "It has 15.6 per nm². From the bottom up, the repeat's layers of atoms around the O are 4 Co + 4 Si / 10 Co + 6 Si (over 1.0 Å) / 1 Co / 11 O + 8 Si (over 1.9 Å) / 1 Co + 1 O / 9 Co + 7 Si (over 1.2 Å) / 4 Co + 4 Si, with 1.8, 1.6, 1.5, 1.6, 1.7 and 1.8 Å between their mean heights. The plane there that the fewest bonds between the leads' atoms cross has 4% as many as in the lower crystal, counting a bond as fading from 2.36 to 2.64 Å. On parting, 3 Si + 1 Co of the leads moved by over 1 Å (up to 3.7), and the work includes whatever that rebuilding gains.", "r²SCAN": 1.12, "PBEsol": 1.09, "RPBE": 0.68}, {"member": "about 28 O atoms per nm²", "note": "It has 28.6 per nm². From the bottom up, the repeat's layers of atoms around the O are 4 Co + 4 Si / 4 Co + 4 Si / 10 Co + 8 Si + 2 O (over 2.2 Å) / 7 O + 1 Si (over 0.9 Å) / 13 O + 8 Si + 1 Co (over 3.1 Å) / 11 Co + 5 Si (over 1.2 Å) / 4 Co + 4 Si, with 0.8, 2.3, 2.3, 2.3, 3.7 and 1.9 Å between their mean heights. One plane there is crossed by no bond of under 2.64 Å between the leads' atoms. On parting, 3 Si of the leads moved by over 1 Å (up to 2.0), and the work includes whatever that rebuilding gains.", "r²SCAN": 0.87, "PBEsol": 0.84, "RPBE": 0.42}], "agreement": {"margin": 0.05, "all methods": {"on_each_member's_sign": {"agree": 4, "disagree": 0}, "on_each_pair's_order": {"agree": 6, "disagree": 0}}, "PBEsol against r²SCAN": {"on_each_member's_sign": {"agree": 4, "disagree": 0}, "on_each_pair's_order": {"agree": 6, "disagree": 0}, "mean_difference": 0.255, "mean_absolute_difference_as_percent_of_the_mean_size": 16.5, "mean_absolute_difference_in_changes_between_members_as_percent_of_their_mean_size": 35.8}, "RPBE against r²SCAN": {"on_each_member's_sign": {"agree": 4, "disagree": 0}, "on_each_pair's_order": {"agree": 6, "disagree": 0}, "mean_difference": -0.455, "mean_absolute_difference_as_percent_of_the_mean_size": 26.3, "mean_absolute_difference_in_changes_between_members_as_percent_of_their_mean_size": 3.2}}}]}